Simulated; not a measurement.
{"formula": "Nd2Ni2Al", "space_group": "Immm", "property": "surface energy and work function", "of": {"face": "(1 0 1)", "termination": "half a plane of Al, with Nd at 0.76 Å beneath it as cut"}, "method": {"name": "r²SCAN on a slab", "program": "our DFT code", "known_error": "In our r²SCAN tests, work functions were 0.2 eV too low on average and up to 0.7 (37 faces of 16 crystals), and five elements' mean surface energies within 21% of measurement; compounds' are untested."}, "notes": ["The slab has no spin, so any moment that Ni would take up at the face is left out.", "The surface stress is rough: in our test on one face of a metal, it went from 0.8 to 1.9 N/m with the mesh and the thickness.", "The cut leaves half of one plane on each side, and a face that ends in a whole plane can have very different values.", "The cut breaks 15.2 Nd–Al (3.23 to 3.35 Å), 15.2 Nd–Ni (3.04 Å), 11.4 Nd–Nd (3.45 to 3.56 Å) and 7.6 Ni–Al (2.55 Å) bonds per nm², for the two new faces together.", "The slab is bare and stoichiometric. A learned potential (PET-OMat) chose its cut and starting positions, from which r²SCAN relaxed it. A reconstruction may have been missed, and no other thickness was tried.", "The remaining notes are on the crystal's structure and ground state.", "Nd is calculated as trivalent, with its 4f electrons held in the core, so their moment and levels are left out. Its PAW file is pslibrary's, regenerated with an added f projector that was set by agreement with VASP."], "values": {"surface_energy_J_per_m2": 1.36, "work_function_eV": 3.01, "tensile_surface_stress_averaged_over_directions_N_per_m": 1.2, "outer_atoms_move_out_from_slab_middle_A": {"Al": -0.34}}, "structure": {"cell": {"a": 4.252, "b": 5.459, "c": 8.619}, "sites": [["Nd", "4i", 0, 0, 0.2997], ["Ni", "4g", 0, 0.2578, 0], ["Al", "2b", 0, 0.5, 0.5]], "relaxed_in": "r²SCAN", "starting_structure": "a calculated one from the Materials Project", "slab": {"atoms": 40, "thickness_A": 15.3, "surface_cell": {"a": 5.46, "b": 9.61, "gamma": 90.0}}}, "ground_state": {"method": "r²SCAN", "program": "our DFT code", "energy_above_hull_meV_per_atom": 2, "magnetic_order_without_4f_moments": "none"}, "notes_on_the_results": {"notes": ["Another cut of this face gives 1.4 J/m², as the mean of its two sides.", "Another cut of this face gives 1.34 J/m²."]}, "run_times": {"this_property": ["The learned potential PET-OMat, first guess at the structure, which DFT may not use (5 atoms): 15 s on 4 vCPUs (AMD EPYC).", "The learned potential PET-OMat, screening and relaxations of candidate slabs, 3 runs (at most 112 atoms): from 42 s (1 face) to 91 s (13 faces) on 16 vCPUs, summing to 3.0 min.", "Our DFT code, r²SCAN relaxation in a fixed cell (20 atoms, 63 k-points, cell with vacuum, 5 steps): 22 s on 16 vCPUs (AMD EPYC).", "Our DFT code, r²SCAN single point, 3 runs: from 58 s (20 atoms, 130 k-points, cell with vacuum) to 94 s (5 atoms, 2,535 k-points) on 4 vCPUs, summing to 3.6 min.", "Our DFT code, r²SCAN relaxation in a fixed cell, 4 runs (cell with vacuum): from 21 s (15 atoms, 81 k-points, 4 steps) to 83 s (40 atoms, 28 k-points, 6 steps) on 16 vCPUs (AMD EPYC), summing to 3.5 min.", "Our DFT code, r²SCAN single point, 5 runs: from 23 s (10 atoms, 1,020 k-points) to 99 s (40 atoms, 60 k-points, cell with vacuum) on 16 vCPUs (AMD EPYC), summing to 4.5 min.", "Our DFT code, r²SCAN single point (5 atoms, 1,700 k-points): 36 s on 4 vCPUs (AMD EPYC).", "Together these used 3.3 vCPU-hours.", "These runs were for 5 cuts of its faces together."]}}